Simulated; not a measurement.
{"formula": "Ba2Ca(BO3)2", "space_group": "C2/m", "property": "point defect", "of": {"defect": "Ba on Ca's site"}, "method": {"name": "HSE06 supercell at one k-point, with the atoms held where r²SCAN left them after a search in PBEsol, and corrected for its size", "program": "VASP 6.6.1, with our DFT code for the band gap and the permittivities, and pydefect 0.10.1 for the correction", "known_error": "This sort of defect wasn't checked systematically, but donors' levels deeper than 0.1 eV were 0.3 eV from measured ones on average, and anion vacancies' 0.5 eV."}, "notes": ["Charges from +2 to −2 were calculated, in a supercell of 66 atoms whose images lie 9.7 Å apart. There, at one mean-value k-point, away from Γ, VASP relaxed 16 defect structures with PBEsol, and then, with r²SCAN, the best at each charge that the defect held. A relaxation stops, often at its first step in the second functional, once it is predicted to gain under 4 meV more in the first or 8 meV in the second, and that gain is counted. One that runs out of steps may have up to 50 meV left. The size correction (after Kumagai and Oba) uses a static permittivity of 10.9 to 13.0 by axis.", "An electron that might trap itself beside it wasn't sought.", "The remaining notes are on the crystal's structure and ground state.", "The gap in r²SCAN is typically 20 to 30% too narrow, by our tests."], "caution": "Some of these results are doubtful; see the notes after them.", "values": {"stable_charges": null, "transition_levels": null}, "structure": {"cell": {"a": 9.674, "b": 5.446, "c": 6.64, "beta": 119.52}, "sites": [["Ba", "4i", 0.2115, 0, 0.6843], ["Ca", "2a", 0, 0, 0], ["B", "4i", 0.4371, 0, 0.2449], ["O", "4i", 0.2771, 0, 0.1763], ["O", "8j", 0.0176, 0.2805, 0.2733]], "relaxed_in": "r²SCAN", "starting_structure": "a measured one from the Crystallography Open Database"}, "ground_state": {"method": "r²SCAN", "program": "our DFT code", "energy_above_hull_meV_per_atom": 0, "magnetic_order": "none"}, "notes_on_the_results": {"notes": ["VASP then ran HSE06 on four of the defect's structures and on the perfect cell, with the atoms held. Those are the states that were stable in r²SCAN or might become so, and the hybrid hasn't tested any other charge. The valence-band top is the perfect cell's highest level, moved by r²SCAN's step from its k-point to the true top, and the gap of 5.9 eV is HSE06's by our DFT code.", "Its levels in HSE06 aren't settled, since the study in r²SCAN, with self-interaction taken out, traps a hole on it, and the hybrid binds it less than that study does, and by under 0.6 eV if at all, on a structure from that study.", "Counting from the valence-band top, the study from r²SCAN's energies, in the same gap, has (+1/0) at 0.70 eV; (0/−1) at 5.41 eV; (−1/−2) at 5.89 eV. That study's energy at a charge of +1 isn't plain r²SCAN's, whose self-interaction tends to spread a carrier. The trapped hole's energy is taken from its orbital, as calculated in the same structure without that carrier. Not all of that study's levels are settled.", "These further numbers aren't settled. By HSE06's own states, at +1, 0, −1 and −2, (+1/0) lies 0.05 eV above the valence-band top, and (0/−1) lies 0.40 eV below the conduction-band bottom."]}, "run_times": {"this_property": ["Our DFT code, r²SCAN single point (11 atoms, 60 k-points): 13 s on 4 vCPUs (AMD EPYC).", "Our DFT code, HSE06 single point (11 atoms, 36 k-points): 19 s on 16 vCPUs (AMD EPYC).", "Our DFT code, r²SCAN single point with band energies (11 atoms, 135 k-points, bands at 4 k-points): 17 s on 4 vCPUs (AMD EPYC).", "Our DFT code, r²SCAN DFPT Γ-point phonons, permittivity and Born charges with their ground state (11 atoms, 60 k-points, further k-points of its own for the field's response): 18 s on 16 vCPUs (AMD EPYC).", "pydefect, finite-size charge corrections, 22 runs: 2 to 6 s each on 4 vCPUs, summing to 69 s.", "Its runs, timed or not, include those on the perfect crystal, and the semilocal search for the defect's structures."]}}